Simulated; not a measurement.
{"formula": "Pb4Zr3TiO12", "space_group": "I4mm", "property": "core-level shift in X-ray photoemission", "of": {"line": "O 1s", "reference": "IrO₂, in space group 136"}, "method": {"name": "r²SCAN without spin–orbit coupling, with a core electron taken out of one atom in a supercell of 80 atoms, and the valence electrons relaxed (ΔSCF). Our own script subtracts the reference crystal's result", "program": "VASP 6.6.1, with our DFT code and pydefect 0.10.1 for a charged supercell's images", "known_error": "In our tests on 16 lines of oxides with a gap, 11 shifts were 0.4 to 1.5 eV above the measured ones, by 1.1 on average, and the others, which were Ti's and those of the narrow-gap Bi₂O₂Se, were up to 0.8 below them."}, "notes": ["The hole leaves the supercell charged. The screening part includes a correction of +0.35 eV for its periodic images, with the electrons' permittivity of 5.5 to 5.8 that our DFT code gives in r²SCAN.", "Counted from the valence band's top, as the known error's measurements of such crystals are too, a shift tells as much of that top as of the atom's charge. Counted from the Fermi level, as most spectra are, the line would lie higher by up to that top's real distance from the conduction band. The top is r²SCAN's, whose error differs between kinds of state, so a small shift between two crystals with unlike tops may be the functional's.", "The sites of O are numbered as the structure lists them, and a value without a site is the mean over its atoms.", "A positive shift is a higher binding energy than the reference's. The initial-state part is from the level's depth in the ground state, and the screening part is positive where the hole is screened less well than in the reference. Satellites, vibrations and surfaces are left out.", "The level's depth is from the crystal's own cell, and the screening part from two runs of the supercell with the same settings, with the hole and without. There the hole's atom is a species of its own, and the others may have softer PAW files.", "The reference was calculated at its measured structure.", "The remaining notes are on the crystal's structure and ground state.", "The gap in r²SCAN is typically 20 to 30% too narrow, by our tests.", "With spin–orbit coupling a gap in r²SCAN is usually too narrow, so it needn't be nearer the real one than the gap without."], "values": {"binding_energy_from_the_valence_band_top_eV": 527.93, "binding_energy_shift_eV": -2.07, "initial_state_part_eV": -3.11, "screening_part_eV": 1.03, "binding_energy_from_the_valence_band_top_by_site_eV": {"O1": 527.58, "O2": 527.95, "O3": 527.62, "O4": 528.05, "O5": 528.03}, "binding_energy_shift_by_site_eV": {"O1": -2.42, "O2": -2.05, "O3": -2.38, "O4": -1.95, "O5": -1.97}, "initial_state_part_by_site_eV": {"O1": -3.36, "O2": -3.04, "O3": -3.41, "O4": -2.94, "O5": -3.08}, "screening_part_by_site_eV": {"O1": 0.94, "O2": 0.99, "O3": 1.03, "O4": 0.99, "O5": 1.11}, "counted_from": "the valence band's top", "reference_counted_from": "the Fermi level"}, "structure": {"cell": {"a": 8.148, "c": 8.56}, "sites": [["Pb", "8c", 0.2385, 0.2385, 0], ["Zr", "2a", 0, 0, 0.2901], ["Zr", "4b", 0, 0.5, 0.2836], ["Ti", "2a", 0, 0, 0.774], ["O", "2a", 0, 0, 0.0598], ["O", "2a", 0, 0, 0.57], ["O", "4b", 0, 0.5, 0.0535], ["O", "8d", 0.2405, 0, 0.8204], ["O", "8d", 0.2511, 0, 0.3276]], "relaxed_in": "r²SCAN", "starting_structure": "an ordered model of a disordered alloy, made by putting other elements into a structure from the Materials Project or the Crystallography Open Database and relaxing it with the learned potential PET-OMat"}, "ground_state": {"method": "r²SCAN", "program": "our DFT code", "energy_above_hull_meV_per_atom": 40, "magnetic_order": "none"}, "notes_on_the_results": {"notes": ["The remaining notes are on the crystal's structure and ground state.", "Another structure of this formula, one from the Materials Project in space group Pm, lies 9 meV per atom below the crystal."]}, "run_times": {"this_property": ["Our DFT code, r²SCAN DFPT permittivity and Born charges with their ground state (20 atoms, 4×4×4 k-mesh, further k-points of its own for the field's response): 21 s on 16 vCPUs (AMD EPYC).", "pydefect, image-charge correction: 2 s on 4 vCPUs (AMD EPYC).", "Its runs, timed or not, include those on its reference."]}}